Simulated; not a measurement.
{"formula": "MgMn5FeO12", "space_group": "P1", "property": "magnetic ground state among collinear orders", "method": {"name": "r²SCAN+U+rVV10 (U = 1.7 eV on Mn and 2.5 eV on Fe)", "program": "dft", "known_error": "On oxides and halides with a U in our tests, it told rightly whether a magnet has a net moment or is an antiferromagnet in 158 of 184, missed measured ordered moments by 0.3 μB on average, and gave an order to 10 of 11 that really have none. Its competing phases and elements may have used any of our builds. Put on one zero, their energies agreed within 0.13 meV per atom in nine of ten, but about one magnetic run in fifty ended in another state."}, "notes": ["The moments are spins alone, and a site's is that within a sphere whose radius is about 0.4 of its atom's shortest bond.", "A label such as Mn1 counts that element's sites, in the structure's order.", "In our tests on oxides, the gap in r²SCAN with a U missed measured ones by 0.5 eV on average, and was about as often too wide as too narrow."], "caution": "Some of these results are doubtful; see the notes after them.", "values": {"magnetic_order": "ferrimagnetic", "kind_of_order_is_decided_in_this_method": false, "net_moment_μB_per_formula_unit": 11.0, "magnetisation_T": 0.63, "site_moments_μB": {"Mn1": 2.65, "Mn2": 2.65, "Mn3": 2.65, "Mn4": 3.31, "Mn5": 2.59, "Fe": -3.94, "O3": -0.12, "O4": -0.13, "O5": 0.04, "O6": -0.03, "O7": -0.12, "O8": -0.12, "O10": -0.03, "O11": -0.13, "O12": -0.12}, "list_of_orders": [{"order": "the ground state's order (spins opposed in none of the Mn1–Mn2 pairs at 2.84 Å, all of the Fe–Mn3 pairs at 2.87 Å, none of the Mn1–Mn4 pairs at 2.88 Å, none of the Mn4–Mn5 pairs at 4.51 Å and none of the Mn2–Mn3 pairs at 5.10 Å)", "energy_meV_per_magnetic_atom": -22}, {"order": "spins opposed in none of the Mn1–Mn2 pairs at 2.84 Å, all of the Fe–Mn3 pairs at 2.87 Å, none of the Mn1–Mn4 pairs at 2.88 Å, none of the Mn4–Mn5 pairs at 4.51 Å and all of the Mn2–Mn3 pairs at 5.10 Å", "energy_meV_per_magnetic_atom": -22}, {"order": "spins opposed in none of the Mn1–Mn2 pairs at 2.84 Å, all of the Fe–Mn3 pairs at 2.87 Å, none of the Mn1–Mn4 pairs at 2.88 Å, all of the Mn4–Mn5 pairs at 4.51 Å and none of the Mn2–Mn3 pairs at 5.10 Å", "energy_meV_per_magnetic_atom": -21}, {"order": "spins opposed in all of the Mn1–Mn2 pairs at 2.84 Å, all of the Fe–Mn3 pairs at 2.87 Å, none of the Mn1–Mn4 pairs at 2.88 Å, none of the Mn4–Mn5 pairs at 4.51 Å and all of the Mn2–Mn3 pairs at 5.10 Å", "energy_meV_per_magnetic_atom": -15.7}, {"order": "parallel spins", "energy_meV_per_magnetic_atom": 0}]}, "structure": {"cell": {"a": 4.99, "b": 4.988, "c": 9.454, "alpha": 84.33, "beta": 80.45, "gamma": 61.06}, "sites": [["Mg", "1a", -0.0117, -0.0001, 0.0056], ["Mn", "1a", 0.0915, 0.6535, 0.7458], ["Mn", "1a", 0.422, 0.9842, 0.7458], ["Mn", "1a", 0.5783, 0.6551, 0.2669], ["Mn", "1a", 0.7592, 0.3207, 0.7333], ["Mn", "1a", 0.906, -0.0128, 0.2875], ["Fe", "1a", 0.2446, 0.321, 0.2707], ["O", "1a", 0.057, 0.3028, 0.8514], ["O", "1a", 0.1641, 0.9481, 0.6379], ["O", "1a", 0.2226, 0.6575, 0.3738], ["O", "1a", 0.2608, 0.9796, 0.1618], ["O", "1a", 0.3451, 0.69, 0.8645], ["O", "1a", 0.438, 0.3277, 0.6466], ["O", "1a", 0.5531, 0.9668, 0.3741], ["O", "1a", 0.6423, 0.3074, 0.1612], ["O", "1a", 0.7369, 0.9837, 0.8513], ["O", "1a", 0.7815, 0.6709, 0.6467], ["O", "1a", 0.8611, 0.3294, 0.3753], ["O", "1a", 0.9282, 0.6897, 0.1618]], "relaxed_in": "r²SCAN+U+rVV10 (U = 1.7 eV on Mn and 2.5 eV on Fe)", "starting_structure": "a calculated one from the Materials Project"}, "ground_state": {"method": "r²SCAN+U+rVV10", "program": "dft", "energy_above_hull_meV_per_atom": 103}, "notes_on_the_results": {"notes": ["By their coarse meshes of k-points, the list's energies can be several meV off.", "Another structure of this formula, one from the Materials Project in space group P1 too but with its atoms arranged differently, lies 11 meV per atom below the crystal.", "The magnetic order is undecided, since the lowest states are too close to rank with confidence. One of them has opposed spins and no net moment, and the values are for another. Spins are parallel out to 2.84 Å, and opposed in all of the Fe–Mn3 pairs at 2.86 Å and in all of the Fe–Mn5 pairs at 2.87 Å.", "This is the lowest state found from 54 collinear starts. The list's distances and energies, per Mn or Fe atom, are from rougher runs with fewer k-points, on the structure relaxed from parallel spins. With the two compared states relaxed and with the full k-points, this state lies 22 meV per Mn or Fe atom below parallel spins. The gap depends on the order: in r²SCAN+U+rVV10 and on the same k-points, another state, with opposed spins and no net moment, has a gap that is 0.07 eV wider. The list leaves out further states, from −21 up.", "The electrons with a U may settle in several states, and this is the lowest that a search found in this cell."]}}